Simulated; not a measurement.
{"formula": "KTlO", "space_group": "C2/m", "property": "phonon spectrum", "method": {"name": "harmonic phonons by finite displacements in r²SCAN+rVV10", "program": "The DFT code for the forces and phonopy 4.13 for the interpolation, with our own scripts for the force constants and sums", "known_error": "In our tests of r²SCAN on insulators without moments, the highest optical frequency at Γ, without any longitudinal shift, was typically 1.3% from the measured one (91 crystals) and the entropy at 298 K 1.2% (62), with nine in ten within about 6 and 4%, but one soft polar mode was 30% too low."}, "notes": ["The force constants are from frozen waves at 6 distinct wavevectors, on a superlattice that is at least 7 Å across.", "The LO–TO splitting is from Born charges and ε∞ found by perturbation theory with r²SCAN.", "The optical frequencies at Γ are without the shift of the longitudinal modes.", "On a superlattice under 10 Å across the displacements may be off by 5% or more, since it has few of the long waves on which they rest.", "The sums over the modes are given whether or not the crystal survives to each temperature, and leave out anharmonicity and thermal expansion.", "An instability between the calculated wavevectors could be missed, as could a weak one to a uniform strain.", "The Debye temperature is that of a Debye spectrum with the same mean frequency, and can lie far from the usual one, which rests on the sound waves.", "The dispersion's lines are in the reciprocal axes of the conventional cell, and run from Γ up to the wave that doubles the primitive cell. A point with * is interpolated, which is least sure for the lowest branches, and can make a real mode imaginary. At ζ = 0 the longitudinal modes have their shift for that direction. On a superlattice under 10 Å across, a low mode with * can be off by half or more, as one was in our test of HfVGe.", "Wavevectors q are in the reciprocal axes of the conventional cell.", "The vibrations are calculated without spin–orbit coupling, which can shift them with such heavy atoms.", "The remaining notes are on the crystal's structure and ground state.", "The gap in r²SCAN+rVV10 is typically 20 to 30% too narrow, by our tests."], "values": {"has_imaginary_modes": false, "highest_frequency_cm-1": 455, "optical_frequencies_at_gamma_cm-1": [55, 63, 96, 98, 98, 120, 131, 153, 170, 234, 248, 278, 291, 347, 376], "highest_longitudinal_frequency_at_gamma_cm-1": 455, "frequencies_at_zone_boundary_cm-1": {"q = (1, 0, 0)": [25, 26, 47, 51, 62, 93, 99, 100, 111, 133, 156, 162, 234, 251, 277, 279, 358, 453], "q = (0, 0, 1/2)": [29, 33, 46, 58, 60, 90, 101, 102, 130, 141, 157, 165, 236, 247, 290, 330, 336, 395], "q = (1, 0, 1/2)": [37, 38, 52, 58, 63, 88, 100, 105, 113, 141, 158, 160, 236, 248, 289, 341, 352, 391], "q = (1/2, 1/2, 0)": [56, 61, 71, 71, 99, 103, 118, 120, 130, 137, 162, 165, 264, 268, 289, 293, 334, 357], "q = (1/2, 1/2, 1/2)": [57, 58, 64, 67, 91, 93, 116, 117, 133, 142, 160, 163, 261, 266, 271, 272, 359, 360]}, "dispersion_cm-1": {"(ζ, 0, 0)": {"ζ = 0": [0, 0, 0, 55, 63, 96, 98, 98, 124, 131, 153, 170, 234, 248, 278, 291, 347, 452], "ζ = 1/4*": [9, 10, 17, 55, 63, 96, 96, 99, 121, 132, 154, 169, 234, 249, 276, 290, 349, 453], "ζ = 1/2*": [17, 18, 32, 54, 62, 95, 97, 99, 116, 133, 155, 166, 234, 250, 274, 288, 353, 453], "ζ = 3/4*": [23, 24, 43, 52, 62, 93, 98, 100, 112, 133, 156, 164, 234, 251, 274, 284, 356, 453], "ζ = 1": [25, 26, 47, 51, 62, 93, 99, 100, 111, 133, 156, 162, 234, 251, 277, 279, 358, 453]}, "(0, ζ, 0)": {"ζ = 0": [0, 0, 0, 55, 63, 96, 98, 98, 120, 131, 153, 170, 248, 278, 291, 347, 360, 376], "ζ = 1/4*": [32, 41, 53, 65, 84, 98, 114, 116, 132, 136, 144, 161, 268, 271, 284, 324, 354, 358], "ζ = 1/2*": [57, 59, 70, 72, 99, 104, 115, 121, 130, 136, 163, 164, 262, 269, 288, 295, 341, 349], "ζ = 3/4*": [38, 47, 49, 66, 87, 101, 112, 117, 130, 141, 148, 154, 263, 269, 285, 314, 343, 375], "ζ = 1": [25, 26, 47, 51, 62, 93, 99, 100, 111, 133, 156, 162, 234, 251, 277, 279, 358, 453]}, "(0, 0, ζ)": {"ζ = 0": [0, 0, 0, 55, 63, 96, 98, 98, 124, 131, 163, 170, 234, 248, 291, 322, 347, 412], "ζ = 1/8*": [10, 11, 23, 55, 63, 95, 95, 100, 123, 133, 162, 169, 234, 248, 291, 323, 346, 409], "ζ = 1/4*": [20, 22, 43, 53, 62, 93, 97, 101, 124, 137, 160, 168, 235, 248, 292, 325, 342, 403], "ζ = 3/8*": [26, 30, 48, 55, 61, 91, 99, 102, 127, 140, 158, 166, 236, 247, 291, 328, 338, 398], "ζ = 1/2": [29, 33, 46, 58, 60, 90, 101, 102, 130, 141, 157, 165, 236, 247, 290, 330, 336, 395]}}, "density_of_states": {"bin_width_cm-1": 25, "percent_of_modes": [1, 9, 14, 8, 13, 11, 10, 0, 0, 2, 9, 7, 3, 5, 5, 2, 1, 0, 0]}, "mean_frequency_cm-1": 168, "mean_frequency_by_element_cm-1": {"K": 134, "Tl": 76, "O": 293}, "debye_temperature_of_the_mean_frequency_K": 321, "widest_gap_cm-1": 64, "branch_groups": [{"branches": 12, "range_cm-1": [0, 170], "kinetic_energy_percent": {"Tl": 49, "K": 48}}, {"branches": 6, "range_cm-1": [234, 455], "kinetic_energy_percent": {"O": 94}}], "zero_point_energy_meV_per_atom": 31.2, "vibrational_free_energy_meV_per_atom": {"50 K": 30, "100 K": 25, "200 K": 2, "298 K": -31, "600 K": -176, "1000 K": -427}, "vibrational_entropy_J_per_K_mol_atoms": {"50 K": 6.1, "100 K": 14.9, "200 K": 28.0, "298 K": 37.0, "600 K": 53.7, "1000 K": 66.3}, "isochoric_heat_capacity_J_per_K_mol_atoms": {"50 K": 9.2, "100 K": 16.0, "200 K": 21.5, "298 K": 23.2, "600 K": 24.5, "1000 K": 24.8}, "isochoric_specific_heat_at_298_K_J_per_g_K": 0.268, "mean_on_site_force_constant_N_per_m": {"K": 45, "Tl": 101, "O": 85}, "rms_displacement_along_one_axis_at_298_K_Å": {"K": 0.133, "Tl": 0.121, "O": 0.127}, "rms_displacement_along_one_axis_at_0_K_Å": {"K": 0.06, "Tl": 0.038, "O": 0.066}, "rms_displacement_by_axis_at_298_K_Å": {"K": {"a": 0.134, "b": 0.132, "c": 0.134}, "Tl": {"a": 0.126, "b": 0.116, "c": 0.124}, "O": {"a": 0.144, "b": 0.118, "c": 0.118}}}, "structure": {"cell": {"a": 12.804, "b": 3.588, "c": 6.196, "beta": 106.74}, "sites": [["K", "4i", 0.1286, 0, 0.3478], ["Tl", "4i", 0.3639, 0, 0.1524], ["O", "4i", 0.2502, 0, 0.7831]], "relaxed_in": "r²SCAN+rVV10", "starting_structure": "a measured one from the Crystallography Open Database"}, "ground_state": {"method": "r²SCAN+rVV10", "program": "dft", "energy_above_hull_meV_per_atom": 0, "magnetic_order": "none"}, "notes_on_the_results": {"notes": ["The zone's boundary is listed only where a wave doubles the cell. The softest mode there has 84% of its kinetic energy on Tl and 10% on K, and moves the atoms mostly along b."]}, "run_times": {"this_property": ["r²SCAN+rVV10 single point, 13 runs (6 atoms, 192 k-points): 12 to 27 s each on 4 vCPUs (AMD EPYC), summing to 3.5 min.", "r²SCAN+rVV10 single point, 36 runs (12 atoms, 96 k-points): 9 to 14 s each on 16 vCPUs (AMD EPYC), summing to 6.7 min.", "r²SCAN DFPT permittivity and Born charges with their ground state (6 atoms, 135 k-points, further k-points of its own for the field's response): 10 s on 16 vCPUs (AMD EPYC).", "phonopy, phonon spectrum and thermal properties from given force constants (6 atoms): 2 s on 4 vCPUs (Intel Xeon).", "phonopy, phonon density of states from given force constants (6 atoms): 2 s on 4 vCPUs (Intel Xeon).", "phonopy, phonon dispersion from given force constants (6 atoms): 1 s on 4 vCPUs (Intel Xeon).", "Together these used 2.1 vCPU-hours."]}}